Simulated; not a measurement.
{"formula": "YMo6Se8", "space_group": "R-3", "property": "relaxed structure and formation energy", "method": {"name": "r²SCAN", "program": "dft", "known_error": "On compounds other than oxides and halides in our tests, it missed measured formation enthalpies by 0.06 eV per atom and volumes by 1.6% on average. Its competing phases and elements may have used any of our builds. Put on one zero, their energies agreed within 0.13 meV per atom in nine of ten, but about one magnetic run in fifty ended in another state."}, "notes": ["A learned potential took the relaxation's first steps, and DFT finished it. No distortion of lower symmetry was looked for, except any that an order of spins or orbitals brings, so the crystal may be unstable against one.", "The hull is built from a list of measured and predicted phases of these elements, in the same method. Most of those were relaxed by a learned potential and then loosely by DFT, which in a few left the potential's cell as it was.", "In our tests the cohesive energies of 22 transition metals missed by 0.4 eV per atom on average, and a compound carries its elements' errors in proportion.", "The states at the Fermi level are averaged over about 0.1 eV.", "A label such as Se1 counts that element's sites, in the structure's order.", "Our list of phases has no other structure of this formula, so none was compared."], "values": {"formation_energy_eV_per_atom": -0.84, "energy_above_hull_meV_per_atom": 13, "cohesive_energy_eV_per_atom": 4.71, "band_gap_eV": 0.0, "states_at_fermi_level_per_eV_per_atom": 0.5, "unenhanced_sommerfeld_coefficient_mJ_per_K2_per_mol_of_atoms": 1.19, "density_g_per_cm3": 6.97, "volume_Å3_per_atom": 20.6, "magnetic_order": "none", "dimensions_of_bonding": 3, "is_polar": false, "nearest_neighbours_Å": {"Mo–Se": 2.52, "Y–Se": 2.8}, "neighbours": {"Y": "8 Se (2 at 2.80 and 6 at 3.11 Å) [YSe₈ cube]", "Mo": "5 Se at 2.52 to 2.75 Å and 4 Mo (2 at 2.66 and 2 at 2.69 Å)", "Se1": "3 Mo at 2.52 Å and 1 Y at 2.80 Å", "Se2": "4 Mo (2 at 2.58, 1 at 2.67 and 1 at 2.75 Å) and 1 Y at 3.11 Å"}, "lowest_mixture_of_other_formulas": [{"formula": "MoSe2", "space_group": "R3m", "share_of_atoms": 0.65, "formation_energy_eV_per_atom": -0.749, "structure_is_from": "the Materials Project"}, {"formula": "Mo", "share_of_atoms": 0.183}, {"formula": "Y2Se3", "space_group": "Fddd", "share_of_atoms": 0.167, "formation_energy_eV_per_atom": -2.198, "structure_is_from": "the Materials Project"}], "energy_above_that_mixture_meV_per_atom": 13}, "measured": ["Measured: band gap 0 eV (a metal, no gap)."], "structure": {"cell": {"a": 9.517, "c": 11.817}, "sites": [["Y", "3a", 0, 0, 0], ["Mo", "18f", 0.0172, 0.1692, 0.4063], ["Se", "6c", 0, 0, 0.2369], ["Se", "18f", 0.005, 0.6267, 0.7486]], "relaxed_in": "r²SCAN", "before_relaxation": {"source": "a calculated one from the Materials Project", "space_group": "R-3", "cell": {"a": 9.531, "c": 11.906}, "sites": [["Y", "3a", 0, 0, 0], ["Mo", "18f", 0.0174, 0.1712, 0.4053], ["Se", "6c", 0, 0, 0.2369], ["Se", "18f", 0.0057, 0.6276, 0.7499]]}}, "notes_on_the_results": {"notes": ["Through its 8 Se, Y shares edges with 6 Mo, and corners with 18 Mo. Through its 5 Se, Mo shares edges with 1 Y and 5 Mo, and corners with 3 Y and 4 Mo (Mo–Se–Mo 122 to 131°).", "The formation energy is relative to hcp Y (ferromagnetic in r²SCAN, unlike the real metal; the moments lower that metal by about 40 meV per Y atom), bcc Mo and trigonal Se.", "The relaxed crystal is itself among the listed phases, one from the Materials Project, and the Materials Project or the COD lists a sample in its space group.", "No lower state came from starting with parallel spins.", "Its Fermi level lies about 0.2 eV below a gap of about 0.9 eV, with 1 hole between them for every 15 atoms."]}, "run_times": {"relaxation_and_ground_state": ["r²SCAN single point, 2 runs (15 atoms): 14 s (108 k-points, light settings) and 17 s (32 k-points, spin-polarised) on 4 vCPUs (AMD EPYC).", "r²SCAN single point, 3 runs (15 atoms): from 8 s (108 k-points, spin-polarised, light settings) to 11 s (320 k-points) on 16 vCPUs (AMD EPYC), summing to 27 s.", "r²SCAN relaxation (15 atoms, 128 k-points, 5 steps): 11 s on 16 vCPUs (AMD EPYC).", "r²SCAN single point with band energies (15 atoms, 128 k-points, bands at 136 k-points): 17 s on 16 vCPUs (AMD EPYC).", "Together these used 17 vCPU-minutes."]}}